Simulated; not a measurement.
{"formula": "Hf3NbRu4", "space_group": "Pmmm", "property": "plasma frequency and Fermi velocity", "method": {"name": "r²SCAN", "program": "The DFT code and BoltzTraP2 26.3.1", "known_error": "In our tests on 28 metals, its plasma frequencies missed the measured ones by 13% in the median and were mostly too high, most of all in the magnets Fe and FeSn, at 1.7 and 2.6 times the measured."}, "notes": ["BoltzTraP2 interpolated the bands from 672 irreducible k-points. The sums over the Fermi surface are at 300 K, without spin–orbit coupling. The plasma frequency is Drude's, unscreened. All electrons are taken to have one mean free path λ, which isn't calculated. Correlations that make electrons heavier are left out."], "structure": {"cell": {"a": 3.21, "b": 4.544, "c": 9.079}, "sites": [["Hf", "1a", 0, 0, 0], ["Hf", "2r", 0, 0.5, 0.2524], ["Nb", "1c", 0, 0, 0.5], ["Ru", "1f", 0.5, 0.5, 0], ["Ru", "1h", 0.5, 0.5, 0.5], ["Ru", "2s", 0.5, 0, 0.254]], "relaxed_in": "r²SCAN", "starting_structure": "a calculated one from the Alexandria database"}, "values": {"plasma_frequency_eV": 4.16, "rms_fermi_velocity_1e5_m_per_s": 4.81, "resistivity_times_mean_free_path_1e-16_ohm_m2": 15.7, "lowest_plasma_frequency_eV": 3.13, "highest_plasma_frequency_eV": 4.69, "resistivity_times_mean_free_path_along_best_axis_1e-16_ohm_m2": 12.3, "resistivity_times_mean_free_path_along_worst_axis_1e-16_ohm_m2": 27.7}, "ground_state": {"method": "r²SCAN", "program": "dft", "energy_above_hull_meV_per_atom": 28, "magnetic_order": "none"}, "notes_on_the_results": {"notes": ["The plasma frequency is 4.69 eV along a, 4.48 along b and 3.13 along c, with a root mean square of 4.16. On their own k-mesh, these sums have 0.47 states per eV and atom at the Fermi level.", "The resistivity times λ is 12.3 × 10⁻¹⁶ Ω m² along a, 13.7 along b and 27.7 along c, with a harmonic mean of 15.7."]}, "run_times": {"this_property": ["r²SCAN single point with band energies (8 atoms, 324 k-points, bands at 112 k-points): 32 s on 4 vCPUs (AMD EPYC).", "r²SCAN single point with band energies, 4 runs (8 atoms, 324 k-points): from 10 s (bands at 264 k-points) to 18 s (bands at 320 k-points) on 16 vCPUs (AMD EPYC), summing to 59 s.", "BoltzTraP2, band interpolation and Boltzmann transport, 3 runs (8 atoms, 9 bands): from 7 s (112 irreducible k-points) to 11 s (672 irreducible k-points) on 4 vCPUs, summing to 27 s.", "Together these used 20 vCPU-minutes."]}}